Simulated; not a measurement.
{"formula": "Ni3Ir", "space_group": "Cmmm", "property": "orbital make-up of the electronic states", "method": {"name": "r²SCAN, with Löwdin's projections of the states", "program": "our DFT code", "known_error": "In our tests on 61 crystals, our DFT code and VASP agreed within 0.05 eV on a centre and 1 point on a share nine times in ten, but another choice of orbitals often changes a share by 10 to 60% of itself, and typically moves a centre by 0.1 eV, or by 0.3 for an early metal's d and 0.7 for a metal's p."}, "notes": ["Our DFT code projects the states on free atoms' orbitals, made orthogonal by Löwdin's method, and our own script averages over energy, so counts and shares are approximate.", "A shell's centre is the mean energy of the middle 80% of its filled states, over all its element's atoms, and its marks are the means around their 10% and 90% points. Its count includes its share of the bonds, so a formally empty shell has one too.", "Energies are from the Fermi level, and states are counted down to −12 eV. A shell may have gaps between its marks, so its centre is a mean and needn't be a level. Weight in a distant band can pull a mark far out, and the centre too.", "Densities of states are of both spins, and are converged to about 5%, except beside narrow peaks and in dips. Those at the Fermi level are averaged over about 0.1 eV, so beside a steep edge they take in its tail.", "The rest of the states lies in shells that aren't named, such as most elements' outer s, or in no orbital, as between the atoms. Most metals' empty p shells aren't projected on, so their neighbours' counts and shares take in part of that weight.", "These states are calculated without spin–orbit coupling, which would split Ir 5d.", "The remaining notes are on the crystal's structure and ground state.", "r²SCAN can give a metal moments that are too large, or that the real one lacks, and can choose the wrong order."], "structure": {"cell": {"a": 5.099, "b": 7.168, "c": 2.56}, "sites": [["Ni", "2a", 0, 0, 0], ["Ni", "4f", 0.25, 0.25, 0.5], ["Ir", "2b", 0.5, 0, 0]], "relaxed_in": "r²SCAN", "starting_structure": "a calculated one from the Alexandria database"}, "values": {"filled_shells": {"Ni 3d": {"electrons_per_atom": 8.8, "centre_eV": -2.2, "lower_mark_eV": -4.3, "upper_mark_eV": -0.7}, "Ir 5d": {"electrons_per_atom": 8.0, "centre_eV": -3.72, "lower_mark_eV": -6.1, "upper_mark_eV": -0.7}}, "states_at_the_fermi_level_per_eV_per_atom": 1.0, "mean_states_per_eV_per_atom_in_ranges_from_the_fermi_level": {"−1.5 to 0 eV": 1.73, "−0.3 to 0 eV": 1.18, "0 to 0.3 eV": 0.85, "0 to 1.5 eV": 0.74}, "shares_at_the_fermi_level_percent": {"Ni 3d": 69, "Ir 5d": 25, "the rest": 6}, "states_at_the_fermi_level_per_eV_per_atom_of_its_element": {"Ni 3d": 0.92, "Ir 5d": 0.98}}, "ground_state": {"method": "r²SCAN", "program": "our DFT code", "energy_above_hull_meV_per_atom": 25, "magnetic_order": "ferromagnetic"}, "notes_on_the_results": {"notes": ["Within 1.5 eV of the Fermi level the density of states, per eV and atom and averaged over about 0.1 eV, is highest (2.45) at −1.10 eV. Within 1.5 eV of the Fermi level it is lowest (0.32) at the upper end of that range.", "The remaining notes are on the crystal's structure and ground state.", "Another structure of this formula, one from Alexandria in space group Pnma, lies 10 meV per atom below the crystal."]}, "run_times": {"this_property": ["Our DFT code, r²SCAN single point with density of states, 2 runs (4 atoms, 6,656-point k-mesh for the density of states, spin-polarised): 30 s (1,134 k-points) and 50 s (3,549 k-points) on 16 vCPUs (AMD EPYC)."]}}